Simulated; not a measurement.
{"formula": "NaVO2F2", "space_group": "P2_1", "property": "point defect", "of": {"defect": "V on Na's site"}, "method": {"name": "HSE06 supercell at one k-point, with the atoms held where r²SCAN left them after a search in PBEsol, and corrected for its size", "program": "VASP 6.6.1, with our DFT code for the band gap and the permittivities, and pydefect 0.10.1 for the correction"}, "notes": ["Charges from +4 to +2 were calculated, in a supercell of 72 atoms whose images lie 9.5 Å apart. There, at one mean-value k-point, away from Γ, VASP relaxed 16 defect structures with PBEsol, and then, with r²SCAN, the best at each charge that the defect held. A relaxation stops, often at its first step in the second functional, once it is predicted to gain under 4 meV more in the first or 8 meV in the second, and that gain is counted. One that runs out of steps may have up to 50 meV left. The size correction (after Kumagai and Oba) uses a static permittivity of 6 to 23 by axis.", "Where V has a partly filled d or f shell, its levels are less sure, since its structures and spins come from semilocal functionals, and a hybrid too can misplace such a shell.", "Only the nearest neighbours are listed, so longer bonds may be left out.", "The remaining notes are on the crystal's structure and ground state.", "In a chromate or an alkali metal's vanadate, the gap in r²SCAN can be too wide, as four were by 15 to 23% in our tests."], "caution": "Some of these results are doubtful; see the notes after them.", "values": {"host_band_gap_eV": 3.86, "stable_charges": null, "transition_levels": [{"charges": "+4/+3", "above_valence_band_eV": 0.64, "below_conduction_band_eV": 3.22}, {"charges": "+3/+2", "above_valence_band_eV": 2.14, "below_conduction_band_eV": 1.72}, {"charges": "+2/+1", "above_valence_band_eV": null, "below_conduction_band_eV": null}, {"charges": "+1/0", "above_valence_band_eV": null, "below_conduction_band_eV": null}]}, "structure": {"cell": {"a": 6.38, "b": 3.532, "c": 7.151, "beta": 109.55}, "sites": [["Na", "2a", 0.1294, 0, 0.2143], ["V", "2a", 0.3638, 0.0394, 0.7854], ["O", "2a", 0.2162, 0.0427, 0.5582], ["O", "2a", 0.4065, 0.5116, 0.8598], ["F", "2a", 0.1237, 0.9988, 0.8873], ["F", "2a", 0.3587, 0.4985, 0.2423]], "relaxed_in": "r²SCAN", "starting_structure": "a measured one from the Crystallography Open Database"}, "ground_state": {"method": "r²SCAN", "program": "our DFT code", "energy_above_hull_meV_per_atom": 0, "magnetic_order": "none"}, "notes_on_the_results": {"notes": ["VASP then ran HSE06 on three of the defect's structures and on the perfect cell, with the atoms held. Those are the states that were stable in r²SCAN or might become so, with any other spin that lay lowest in PBEsol but that neither of the two could hold, and the hybrid hasn't tested any other charge. The valence-band top is the perfect cell's highest level, moved by r²SCAN's step from its k-point to the true top, and the gap of 3.9 eV is HSE06's by our DFT code.", "As the Fermi level rises through the gap, the defect's charge seems to go from +4 to +3, then +2, then +1, then 0. (+4/+3) lies 0.64 eV above the valence-band top and 3.22 eV below the conduction-band bottom. (+3/+2) lies 2.14 eV above the valence-band top and 1.72 eV below the conduction-band bottom. (+2/+1) isn't settled: at a charge of +1, a further electron may well be held like the one before it, but this method can't show by how much. (+1/0) isn't settled: at a charge of +1, a further electron may well be held like the one before it, but this method can't show by how much. It isn't known whether the defect can turn negative.", "Counting from the valence-band top, the study from r²SCAN's energies, in the same gap, has (+4/+3) at 1.02 eV; (+3/+2) at 2.13 eV; (+2/+1) not settled; (+1/0) not settled. Not all of that study's levels are settled.", "At a charge of +4, it has 1 O at 1.58 Å and 5 F at 1.82 to 2.18 Å, where Na had 5 F at 2.26 to 2.34 Å and 1 O at 2.34 Å, and one O atom has moved 0.7 Å towards the defect's site. At a charge of +3, with one unpaired electron and 84% of the atoms' spin on one V, it has 1 O at 1.60 Å and 5 F at 1.99 to 2.18 Å, where Na had 5 F at 2.26 to 2.34 Å and 1 O at 2.34 Å. At a charge of +2, with two unpaired electrons and 55% of the atoms' spin on two V, it has 1 O at 1.61 Å and 5 F at 1.99 to 2.20 Å, where Na had 5 F at 2.26 to 2.34 Å and 1 O at 2.34 Å.", "At a charge of +4, HSE06 leaves a force of 2.5 eV/Å, net of any in the perfect cell, on an atom, so that state might gain up to some tenths of an eV by relaxing.", "In the study in r²SCAN, the last hole at a charge of +4 is bound hardly more deeply, if at all, than one that traps itself in the perfect crystal, which gains 0.88 eV with its self-interaction avoided. So it may belong or pass to the host, and that charge may not be stable. In such a compound of V, HSE06's gap may be too wide as well as too narrow, and the levels' depths err with it."], "on_the_method": {"known_error": "This sort of defect wasn't checked systematically, but donors' levels deeper than 0.1 eV were 0.3 eV from measured ones on average, and anion vacancies' 0.5 eV."}}, "run_times": {"this_property": ["Our DFT code, r²SCAN single point (12 atoms, 60 k-points): 9 s on 4 vCPUs (AMD EPYC).", "Our DFT code, HSE06 single point with band energies (12 atoms, 60 k-points, bands at 4 k-points): 59 s on 16 vCPUs (AMD EPYC).", "Our DFT code, r²SCAN single point with band energies (12 atoms, 128 k-points, bands at 4 k-points): 13 s on 4 vCPUs (AMD EPYC).", "Our DFT code, r²SCAN DFPT Γ-point phonons, permittivity and Born charges with their ground state (12 atoms, 60 k-points, further k-points of its own for the field's response): 30 s on 16 vCPUs (AMD EPYC).", "pydefect, finite-size charge corrections, 22 runs: 2 to 3 s each on 4 vCPUs (AMD EPYC), summing to 62 s.", "Its runs, timed or not, include those on the perfect crystal, and the semilocal search for the defect's structures."]}}